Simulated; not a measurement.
{"formula": "Ru7IrO16", "space_group": "Immm", "property": "Mössbauer parameters", "of": {"nucleus": "193Ir"}, "method": {"name": "r²SCAN", "program": "dft", "known_error": "These runs use the DFT code's usual PAW data, as the ground state did."}, "notes": ["The hyperfine field rests on the calculated magnetic order, leaves out its orbital and dipolar parts, which can be as large, and isn't given as a value. It has hardly been tested at this nucleus, and may be several times off.", "Spin–orbit coupling is left out, which can move the gradients at and beside Ir. In our tests it moved some heavy elements' by next to nothing, and Bi's in Bi₂Se₃ by over half.", "The gradients are those of the magnetic state, whose order, uneven filling of the orbitals or slight distortion can give a site a gradient or an asymmetry that the structure's symmetry forbids.", "The gradient at Ir depends on how its open d shell is filled, which spin–orbit coupling, left out here, can change. In our tests on four salts of Fe with nearly degenerate d orbitals, the splittings were mostly 1.6 to 3 times too large.", "Where the asymmetry is near 1, the signs and Vzz's axis say little.", "The remaining notes are on the crystal's structure and ground state.", "Without a U, r²SCAN can turn an insulating oxide or halide with moments into a metal.", "The magnetic orders were compared without spin–orbit coupling, which is strong on Ru, and can change which is lowest.", "r²SCAN can give a metal moments that are too large, or that the real one lacks, and can choose the wrong order."], "values": {"sites": {"Ir": {"isomer_shift_mm_per_s": -0.7, "quadrupole_splitting_mm_per_s": -3.48, "Vzz_1e21_V_per_m2": -20.2, "asymmetry": 0.86, "Vzz_axis": "along c", "contact_hyperfine_field_T": null}}}, "structure": {"cell": {"a": 6.351, "b": 6.353, "c": 12.48}, "sites": [["Ru", "2a", 0, 0, 0], ["Ru", "4i", 0, 0, 0.2495], ["Ru", "4j", 0.5, 0, 0.1246], ["Ru", "4j", 0.5, 0, 0.3746], ["Ir", "2c", 0.5, 0.5, 0], ["O", "4e", 0.3042, 0, 0], ["O", "4f", 0.1944, 0.5, 0], ["O", "8l", 0, 0.1956, 0.1251], ["O", "8l", 0, 0.1943, 0.3746], ["O", "8m", 0.3055, 0, 0.2497]], "relaxed_in": "r²SCAN", "starting_structure": "an ordered model of a disordered alloy, made by putting other elements into a structure from the Materials Project or the Crystallography Open Database and relaxing it with the learned potential PET-OMat"}, "ground_state": {"method": "r²SCAN", "program": "dft", "energy_above_hull_meV_per_atom": 0, "magnetic_order": "ferrimagnetic"}, "notes_on_the_results": {"notes": ["The parameters are for atoms at rest. Velocities are for the γ ray of 73 keV. The splitting has the sign of eQVzz, for the ground level's tabulated quadrupole moment Q of +751 mb (Stone, IAEA, INDC(NDS)-0833, 2021).", "At Ir the calculation gives a contact hyperfine field of +19.5 T, counted as positive along the crystal's net spin moment.", "By Löwdin's projections in the DFT code, Ir's d orbitals hold 6.98 electrons, and dxy + dx²−y² − (dxz + dyz)/2 − dz² is −0.13, with z along the axis of Vzz. These counts move charge from anions to cations, so they compare only between sites with like neighbours, and to about 0.03 electron. A positive imbalance makes Vzz more positive, but uneven p orbitals, which aren't counted, often outweigh it.", "The isomer shift is against Ir metal, from the density at the nucleus by a straight line that is fitted to the measured shifts of 7 sites. So few sites make the known error itself unsure, and five of them are complex ions, which we calculated in salts of our own choice."]}, "run_times": {"this_property": ["r²SCAN single point with electric field gradients (24 atoms, 720 k-points, spin-polarised): 74 s on 16 vCPUs (Intel Xeon).", "r²SCAN single point with electric field gradients on a coarser k-mesh as a check (24 atoms, 360 k-points, spin-polarised): 2.7 min on 16 vCPUs (Intel Xeon).", "r²SCAN single point (24 atoms, 360 k-points, spin-polarised): 1.8 min on 16 vCPUs (Intel Xeon).", "Together these used 92 vCPU-minutes."]}}